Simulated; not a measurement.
{"series": "S in place of Ni at the grain boundaries of NiSi (MnP type)", "what_changes": "the boundary", "about": "These values are gathered from the members' own records, and the series may have further members that aren't given here. A pair of members is compared in the methods that have both. The methods disagree on it if two put it in opposite orders, each by more than any stated margin, and it's otherwise too close to tell if one is within that margin. Signs are counted likewise. A percentage is null where the mean size is within the margin. Agreement between methods doesn't show that they're right.", "quantities": [{"quantity": "segregation energy, in eV: the guest's lowest form at the boundary less its lowest in the bulk, so negative where it's bound", "methods_and_checks": ["r²SCAN relaxations, from a learned potential's search, with the other methods as single points on those structures, scaled to their own lattices. They're at 0 K, with one guest in a small periodic cell. A guest is kept to its named sort of site, in the bulk too, though it may prefer another. In our tests on 6 cases in conducting compounds, twice the area moved the lowest segregation energy by 0.03 eV on average (3% of the mean size, and at most 0.05 eV), and the change in the work of separation by 0.02 eV on average (2% of the mean size, and at most 0.03 eV). Harder searches on other potentials found a form over 0.05 eV lower, in the bulk or at the boundary, in 1 of 20 random cases, and on the faces in 1 of 20. The wider cells were of NiAl, RuAl and TiN, the searches were in those, ZrN and TaN, and neither had a silicide or an antisite. Too few measurements could be compared to pass or fail our segregation energies in conducting compounds. Against the only one, a loosely measured free energy in NiAl, r²SCAN bound the guest too strongly, by 438% of the measured size."], "members": [{"member": "(011) twin boundary", "r²SCAN": -0.33, "PBEsol": -0.25, "RPBE": -0.25}, {"member": "(101) twin boundary", "r²SCAN": -1.84, "PBEsol": -1.7, "RPBE": -1.47}, {"member": "(110) twin boundary", "r²SCAN": -0.59, "PBEsol": -0.62, "RPBE": -0.5}, {"member": "(111) twin boundary", "r²SCAN": -1.69, "PBEsol": -1.56, "RPBE": -1.45}], "agreement": {"margin": 0.05, "all methods": {"on_each_member's_sign": {"agree": 4, "disagree": 0}, "on_each_pair's_order": {"agree": 5, "disagree": 0, "too_close_to_tell": 1}}, "PBEsol against r²SCAN": {"on_each_member's_sign": {"agree": 4, "disagree": 0}, "on_each_pair's_order": {"agree": 6, "disagree": 0}, "mean_difference": 0.08, "mean_absolute_difference_as_percent_of_the_mean_size": 8.5, "mean_absolute_difference_in_changes_between_members_as_percent_of_their_mean_size": 9.9}, "RPBE against r²SCAN": {"on_each_member's_sign": {"agree": 4, "disagree": 0}, "on_each_pair's_order": {"agree": 5, "disagree": 0, "too_close_to_tell": 1}, "mean_difference": 0.195, "mean_absolute_difference_as_percent_of_the_mean_size": 17.5, "mean_absolute_difference_in_changes_between_members_as_percent_of_their_mean_size": 18.1}}}, {"quantity": "change in the ideal work of separation, in eV for each guest, when the boundary is parted into two free faces, with the guest in its lowest form on or just under either face", "methods_and_checks": ["r²SCAN relaxations, from a learned potential's search, with the other methods as single points on those structures, scaled to their own lattices. They're at 0 K, with one guest in a small periodic cell. A guest is kept to its named sort of site, in the bulk too, though it may prefer another. In our tests on 6 cases in conducting compounds, twice the area moved the lowest segregation energy by 0.03 eV on average (3% of the mean size, and at most 0.05 eV), and the change in the work of separation by 0.02 eV on average (2% of the mean size, and at most 0.03 eV). Harder searches on other potentials found a form over 0.05 eV lower, in the bulk or at the boundary, in 1 of 20 random cases, and on the faces in 1 of 20. The wider cells were of NiAl, RuAl and TiN, the searches were in those, ZrN and TaN, and neither had a silicide or an antisite. Too few measurements could be compared to pass or fail our changes to cohesion in conducting compounds. r²SCAN had the right sign for 0 of 2 guests that mechanical tests find to strengthen NiAl's boundaries, or for 2 of 2 with the guest left where the cut finds it. No other compound was checked."], "members": [{"member": "(011) twin boundary", "r²SCAN": -3.6, "PBEsol": -3.32, "RPBE": -3.34}, {"member": "(101) twin boundary", "note": "So its faces are metastable, and the value of a guest that disturbs them is unsure by up to about 1.3 eV.", "r²SCAN": -2.56, "PBEsol": -2.35, "RPBE": -2.54}, {"member": "(110) twin boundary", "note": "So its faces are metastable, and the value of a guest that disturbs them is unsure by up to about 0.3 eV.", "r²SCAN": -4.33, "PBEsol": -4.07, "RPBE": -3.9}, {"member": "(111) twin boundary", "r²SCAN": -3.13, "PBEsol": -3.03, "RPBE": -2.81}], "agreement": {"margin": 0.05, "all methods": {"on_each_member's_sign": {"agree": 4, "disagree": 0}, "on_each_pair's_order": {"agree": 6, "disagree": 0}}, "PBEsol against r²SCAN": {"on_each_member's_sign": {"agree": 4, "disagree": 0}, "on_each_pair's_order": {"agree": 6, "disagree": 0}, "mean_difference": 0.213, "mean_absolute_difference_as_percent_of_the_mean_size": 6.2, "mean_absolute_difference_in_changes_between_members_as_percent_of_their_mean_size": 10.2}, "RPBE against r²SCAN": {"on_each_member's_sign": {"agree": 4, "disagree": 0}, "on_each_pair's_order": {"agree": 6, "disagree": 0}, "mean_difference": 0.258, "mean_absolute_difference_as_percent_of_the_mean_size": 7.6, "mean_absolute_difference_in_changes_between_members_as_percent_of_their_mean_size": 22.3}}}]}